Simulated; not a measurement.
{"formula": "Cs4PuS4", "space_group": "I-42m", "property": "magnetic ground state among collinear orders", "method": {"name": "r²SCAN+rVV10", "program": "dft", "known_error": "On compounds of Ce, Yb and the actinides in our tests, it told rightly whether a magnet has a net moment or is an antiferromagnet in 29 of 41, and gave moments to 30 of 43 that have no magnetic order."}, "notes": ["The moments are spins alone, and a site's is that within a sphere whose radius is about 0.4 of its atom's shortest bond.", "The values with spin–orbit coupling rest on a further run, with no atom moved and the spins started along c. All the others leave it out. A small change in an actinide's spin doesn't show that the coupling matters little.", "A partly filled 5f shell has several states in r²SCAN, and a calculation can end in one that is up to 0.1 eV per atom above the lowest, with another gap and another ranking of the magnetic orders.", "The moments on plutonium are the spins alone, without the orbital moment, which opposes the spin and is usually as large or larger. The real moments on plutonium, and their order, may be quite different, or they may vanish.", "r²SCAN puts the filled 5f levels of plutonium too high and the empty ones too low, so the real gap may be much wider than r²SCAN's.", "With spin–orbit coupling a gap in r²SCAN+rVV10 is usually too narrow, so it needn't be nearer the real one than the gap without."], "caution": "Some of these results are doubtful; see the notes after them.", "structure": {"cell": {"a": 7.091, "c": 14.06}, "sites": [["Cs", "8i", 0.1948, 0.1948, 0.3554], ["Pu", "2a", 0, 0, 0], ["S", "8i", 0.2047, 0.2047, 0.1074]], "relaxed_in": "r²SCAN+rVV10", "starting_structure": "a calculated one from the Alexandria database"}, "values": {"magnetic_order": "antiferromagnetic", "kind_of_order_is_decided_in_this_method": false, "net_moment_μB_per_formula_unit": 0.0, "site_moments_μB": {"Pu": [3.92, -3.92], "S": [0.08, -0.08]}, "with_spin_orbit": {"sizes_of_spin_moments_μB": {"Pu": 3.76}}, "without_it_on_the_same_k_points": {"sizes_of_spin_moments_μB": {"Pu": 3.96}}, "list_of_orders": [{"order": "parallel spins", "energy_meV_per_magnetic_atom": 0}, {"order": "the ground state's order (spins opposed in half of the Pu–Pu pairs at 7.09 Å and half at 8.63 Å)", "energy_meV_per_magnetic_atom": 0.2}, {"order": "spins opposed in all of the Pu–Pu pairs at 7.09 Å and half at 8.63 Å", "energy_meV_per_magnetic_atom": 0.3}, {"order": "spins opposed in none of the Pu–Pu pairs at 7.09 Å and all at 8.63 Å", "energy_meV_per_magnetic_atom": 0.5}]}, "ground_state": {"method": "r²SCAN+rVV10", "program": "dft", "energy_above_hull_meV_per_atom": 65}, "notes_on_the_results": {"notes": ["By their coarse meshes of k-points, the list's energies can be several meV off.", "The magnetic order is undecided, since the orders that were compared may have ended in different structures or states. The values are for the one that ends lowest. Spins are opposed in half of the Pu–Pu pairs at 7.09 Å and in half at 8.63 Å. The spins form alternating (101) layers, 6.3 Å apart. With its spins parallel, the net moment is 4.00 μB per formula unit, which counts the spin outside the spheres too.", "This is the lowest state found from four collinear starts. The list's distances and energies, per Pu, are from rougher runs with fewer k-points, on the structure relaxed from parallel spins. With the full k-points, and relaxed only where that promised a gain, this state lies 27 meV per Pu below parallel spins. Relaxing this order promised next to no gain, so its structure is the one to which the parallel start relaxed.", "The spins lie far apart for so large a coupling. So the final difference probably comes from a distortion or a state that only one of the orders reached."]}}